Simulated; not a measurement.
{"formula": "Na2Sr3Cl8", "space_group": "C2/m", "property": "refractive index and optical absorption", "method": {"name": "r²SCAN+rVV10 by independent particles, moved to HSE06's gap, without excitons, local fields, phonons or spin–orbit coupling", "program": "dft", "known_error": "In our tests on 54 crystals with direct gaps over 1.2 eV, it missed the refractive index measured below the gap by 3% on average, while Abbe numbers were about a quarter too high, and absorption near the edge was often only half the measured."}, "notes": ["The onsets rest on HSE06's gap, which is too narrow in such halides, and leave out excitons, which lower a real edge and so take back part of that error. In our tests on five, that gap lay from 1.5 eV under the measured edge of absorption to 0.3 above it.", "The remaining notes are on the crystal's structure and ground state.", "The gap of a halide in r²SCAN+rVV10 is typically 25 to 35% too narrow, by our tests."], "structure": {"cell": {"a": 12.949, "b": 8.378, "c": 7.411, "beta": 97.66}, "sites": [["Na", "4i", 0.2949, 0, 0.9512], ["Sr", "2a", 0, 0, 0], ["Sr", "4h", 0, 0.2537, 0.5], ["Cl", "4i", 0.1181, 0, 0.3543], ["Cl", "4i", 0.3885, 0, 0.6517], ["Cl", "8j", 0.1305, 0.2292, 0.8509]], "relaxed_in": "r²SCAN+rVV10", "starting_structure": "a calculated one from the Alexandria database"}, "values": {"refractive_index_at_long_wavelengths": 1.59, "electronic_permittivity": 2.53, "refractive_index_at_589_nm": 1.61, "refractive_index_at_589_nm_by_polarisation": {"nearly perpendicular to the bc plane": 1.6, "along b": 1.61, "at 9° from c": 1.62}, "birefringence_at_long_wavelengths": 0.019, "birefringence_at_589_nm": 0.02, "abbe_number": 47, "onset_of_direct_absorption_at_1_per_μm_eV": 6.64, "onset_above_band_gap_eV": 0.1, "onset_of_direct_absorption_at_10_per_μm_eV": 7.38, "direct_absorption_at_589_nm_per_μm": 0, "efficiency_of_an_ideal_solar_cell_0.5_μm_thick_by_direct_absorption_percent": 0.0}, "ground_state": {"method": "r²SCAN+rVV10", "program": "dft", "energy_above_hull_meV_per_atom": 105, "magnetic_order": "none"}, "notes_on_the_results": {"notes": ["Every transition is moved up by 0.75 eV, which makes the least direct gap 6.53 eV, as in HSE06. That is also its band gap.", "The transition across r²SCAN+rVV10's least direct gap, at Γ, is allowed: its Kane energy 2|p|²/m is 1.95 eV, as a mean over polarisations.", "Some polarisation reaches 1 per μm at 6.55 eV, and at 6.87 eV all of them do, a spread of 0.32 eV. The first polarisation lies at 28° from a and the last at 21° from c, 90° apart.", "Up to 14 eV, the mean ε₂, smoothed by 0.1 eV, has peaks of 3.4 at 9.0 eV and 3.7 at 10.7 eV."]}, "run_times": {"this_property": ["HSE06 single point with band energies (13 atoms, 18 k-points, bands at 5 k-points): 21 s on 16 vCPUs (Intel Xeon).", "r²SCAN+rVV10 single point with independent-particle optics (13 atoms, 48 k-points, 12-point k-mesh for the optics, 143 bands, k·p interpolation between the k-points): 1.7 min on 4 vCPUs (Intel Xeon).", "r²SCAN+rVV10 single point with independent-particle optics (13 atoms, 48 k-points, 1 k-point for the optics, 58 empty bands): 47 s on 4 vCPUs (Intel Xeon).", "Together these used 15 vCPU-minutes."]}}